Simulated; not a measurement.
{"formula": "Sr2Mg4GaSn3", "space_group": "P-4m2", "property": "orbital make-up of the electronic states", "method": {"name": "r²SCAN, with Löwdin's projections of the states", "program": "our DFT code", "known_error": "In our tests on 61 crystals, our DFT code and VASP agreed within 0.05 eV on a centre and 1 point on a share nine times in ten, but another choice of orbitals often changes a share by 10 to 60% of itself, and typically moves a centre by 0.1 eV, or by 0.3 for an early metal's d and 0.7 for a metal's p."}, "notes": ["Our DFT code projects the states on free atoms' orbitals, made orthogonal by Löwdin's method, and our own script averages over energy, so counts and shares are approximate.", "A shell's centre is the mean energy of the middle 80% of its filled states, over all its element's atoms, and its marks are the means around their 10% and 90% points. Its count includes its share of the bonds, so a formally empty shell has one too.", "Energies are from the Fermi level, and states are counted down to −17 eV. A shell may have gaps between its marks, so its centre is a mean and needn't be a level. Weight in a distant band can pull a mark far out, and the centre too.", "Densities of states are of both spins, and are converged to about 5%, except beside narrow peaks and in dips. Those at the Fermi level are averaged over about 0.1 eV, so beside a steep edge they take in its tail.", "The rest of the states lies in shells that aren't named, such as most elements' outer s, or in no orbital, as between the atoms. Most metals' empty p shells aren't projected on, so their neighbours' counts and shares take in part of that weight.", "The empty d shell of Sr is projected on for the shares, and not for the counts.", "The d shell of Sr is wide enough to take in part of the neighbours' states, so its weight at the Fermi level can be too high.", "These states are calculated without spin–orbit coupling, which would split Sn 5p."], "values": {"filled_shells": {"Ga 4s": {"electrons_per_atom": 1.6, "centre_eV": -5.55, "lower_mark_eV": -8.1, "upper_mark_eV": -1.6}, "Ga 4p": {"electrons_per_atom": 2.8, "centre_eV": -1.95, "lower_mark_eV": -5.9, "upper_mark_eV": -0.4}, "Sn 5s": {"electrons_per_atom": 1.7, "centre_eV": -7.28, "lower_mark_eV": -8.4, "upper_mark_eV": -3.7}, "Sn 5p": {"electrons_per_atom": 4.1, "centre_eV": -1.94, "lower_mark_eV": -3.9, "upper_mark_eV": -0.5}}, "states_at_the_fermi_level_per_eV_per_atom": 0.32, "mean_states_per_eV_per_atom_in_ranges_from_the_fermi_level": {"−1.5 to 0 eV": 0.52, "−0.3 to 0 eV": 0.34, "0 to 0.3 eV": 0.28, "0 to 1.5 eV": 0.22}, "shares_at_the_fermi_level_percent": {"Sn 5p": 56, "Sr 4d": 16, "Ga 4p": 14, "Ga 4s": 5, "Sn 5s": 2, "the rest": 7}, "states_at_the_fermi_level_per_eV_per_atom_of_its_element": {"Sr 4d": 0.26, "Ga 4s": 0.16, "Ga 4p": 0.44, "Sn 5s": 0.021, "Sn 5p": 0.59}}, "structure": {"cell": {"a": 4.702, "c": 12.209}, "sites": [["Sr", "2g", 0, 0.5, 0.2578], ["Mg", "1a", 0, 0, 0], ["Mg", "1b", 0.5, 0.5, 0], ["Mg", "2g", 0, 0.5, 0.6301], ["Ga", "1c", 0.5, 0.5, 0.5], ["Sn", "1d", 0, 0, 0.5], ["Sn", "2g", 0, 0.5, 0.8585]], "relaxed_in": "r²SCAN", "starting_structure": "a calculated one from the Alexandria database"}, "ground_state": {"method": "r²SCAN", "program": "our DFT code", "energy_above_hull_meV_per_atom": 42, "magnetic_order": "none"}, "notes_on_the_results": {"notes": ["Within 1.5 eV of the Fermi level the density of states, per eV and atom and averaged over about 0.1 eV, is highest (0.72) at −0.95 eV. It stays above half of that from −2.68 to −0.33 eV, which reaches beyond those 1.5 eV. Within 1.5 eV of the Fermi level it is lowest (0.013) at +0.60 eV."]}, "run_times": {"this_property": ["Our DFT code, r²SCAN single point with density of states, 2 runs (10 atoms, 192 k-points, 1,176-point k-mesh for the density of states): 31 to 36 s each on 16 vCPUs (AMD EPYC).", "Of these, the runs added for the analysis of the shells (methods run: r²SCAN) used 8.3 vCPU-minutes.", "Of these, the runs added for the analysis of the Fermi level (methods run: r²SCAN) used 9.6 vCPU-minutes.", "A calculation may also rest on runs that weren't added for it."]}}